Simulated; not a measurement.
{"formula": "Cu12Sb4S13", "space_group": "I-43m", "property": "magnetic ground state among collinear orders", "method": {"name": "r²SCAN", "program": "dft", "known_error": "On metals with no moment on V to Ni or in an f shell in our tests, it told rightly whether a magnet has a net moment or is an antiferromagnet in 4 of 7, gave moments to 7 of 18 that have no magnetic order, and made weak magnets' moments several times too large. Its competing phases and elements may have used one too. Put on one zero, their energies agreed within 0.13 meV per atom in nine of ten, but about one magnetic run in fifty ended in another state."}, "notes": ["The moments are spins alone, and a site's is that within a sphere whose radius is about 0.4 of its atom's shortest bond.", "A label such as Cu1 counts that element's sites, in the structure's order.", "The values with spin–orbit coupling rest on a further run, with no atom moved and the spins started along c. All the others leave it out."], "caution": "Some of these results are doubtful; see the notes after them.", "structure": {"cell": {"a": 10.306}, "sites": [["Cu", "12d", 0.25, 0.5, 0], ["Cu", "12e", 0.2222, 0, 0], ["Sb", "8c", 0.2286, 0.2286, 0.2286], ["S", "2a", 0, 0, 0], ["S", "24g", 0.1163, 0.1163, 0.635]], "relaxed_in": "r²SCAN", "starting_structure": "a measured one from the Crystallography Open Database"}, "values": {"magnetic_order": "ferromagnetic", "kind_of_order_is_decided_in_this_method": true, "net_moment_μB_per_formula_unit": 1.97, "magnetisation_T": 0.042, "site_moments_μB": {"Cu1": 0.15, "Cu2": 0.04, "S2": 0.04}, "spin_polarisation_at_fermi_level_percent": -65, "with_spin_orbit": {"sizes_of_spin_moments_μB": {"Cu": {"from": 0.04, "to": 0.15}}, "net_spin_moment_μB_per_formula_unit": 1.86}, "without_it_on_the_same_k_points": {"sizes_of_spin_moments_μB": {"Cu": {"from": 0.04, "to": 0.15}}, "net_spin_moment_μB_per_formula_unit": 1.93}, "list_of_orders": [{"order": "parallel spins", "energy_meV_per_magnetic_atom": 0}, {"order": "no moments", "energy_meV_per_magnetic_atom": 4.9}]}, "ground_state": {"method": "r²SCAN", "program": "dft", "energy_above_hull_meV_per_atom": 12}, "notes_on_the_results": {"notes": ["By their coarse meshes of k-points, the list's energies can be several meV off.", "The polarisation is averaged over about 0.1 eV, and is negative since it favours the minority spin.", "DFT often gives a metal weak moments that the real one lacks, so this one's may not be real.", "This is the lowest state found from 14 collinear starts. The list's distances and energies, per magnetic atom, are from rougher runs with fewer k-points, on the structure relaxed from parallel spins. With the full k-points, and relaxed only where that promised a gain, the best other state lies 6.1 meV per magnetic atom higher. The atoms that count as magnetic here are half of the Cu.", "The Cu ions lie on a symmetry axis and, by a rough count from the net moment, may have their d level partly filled. Uniform strains that split it led to no clearly lower state, but no run started from a Jahn–Teller distortion that alternates from ion to ion. So r²SCAN could have missed a gap that needs such a distortion, or an order of the orbitals or charges.", "The ground state's Fermi level lies about 0.2 eV below a gap of about 1.3 eV, with 2 holes between them for every 29 atoms. The majority spin has a gap of 1.47 eV, with the Fermi level within 0.05 eV of its lower edge."]}}